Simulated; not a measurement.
{"formula": "FeNiAu2", "space_group": "P4mm", "property": "plasma frequency and Fermi velocity", "method": {"name": "r²SCAN", "program": "The DFT code and BoltzTraP2 26.3.1", "known_error": "In our tests on 28 metals, its plasma frequencies missed the measured ones by 13% in the median and were mostly too high, most of all in the magnets Fe and FeSn, at 1.7 and 2.6 times the measured."}, "notes": ["BoltzTraP2 interpolated the bands from 765 irreducible k-points. The sums over the Fermi surface are at 300 K, without spin–orbit coupling. The plasma frequency is Drude's, unscreened. All electrons are taken to have one mean free path λ, which isn't calculated. Correlations that make electrons heavier are left out.", "These are the figures of the magnetic order that is given, and can change much with that order.", "The remaining notes are on the crystal's structure and ground state.", "r²SCAN puts the magnetic metals Cr, Fe and Co too low in energy beside many of their compounds, so one that has been made can seem unstable, most of all where that element is among its competing phases.", "r²SCAN can give a metal moments that are too large, or that the real one lacks, and can choose the wrong order."], "structure": {"cell": {"a": 2.913, "c": 6.87}, "sites": [["Fe", "1a", 0, 0, 0], ["Ni", "1b", 0.5, 0.5, 0.1832], ["Au", "1a", 0, 0, 0.4321], ["Au", "1b", 0.5, 0.5, 0.7399]], "relaxed_in": "r²SCAN", "starting_structure": "a calculated one from the Alexandria database"}, "values": {"plasma_frequency_eV": 6.55, "rms_fermi_velocity_1e5_m_per_s": 7.48, "resistivity_times_mean_free_path_1e-16_ohm_m2": 10.7, "lowest_plasma_frequency_eV": 6.15, "highest_plasma_frequency_eV": 6.74, "resistivity_times_mean_free_path_along_best_axis_1e-16_ohm_m2": 9.79, "resistivity_times_mean_free_path_along_worst_axis_1e-16_ohm_m2": 13.1, "spin_polarisation_of_current_percent": 70}, "ground_state": {"method": "r²SCAN", "program": "dft", "energy_above_hull_meV_per_atom": 78, "magnetic_order": "ferromagnetic"}, "notes_on_the_results": {"notes": ["The plasma frequency is 6.74 eV in the ab plane and 6.15 along c, with a root mean square of 6.55.", "The resistivity times λ is 9.79 × 10⁻¹⁶ Ω m² in the ab plane and 13.1 along c, with a harmonic mean of 10.7.", "The mean plasma frequency is 6.04 eV for the majority spin and 2.53 eV for the minority spin, which add in squares. In these sums the two spins have 0.14 and 0.29 states per eV and atom, with root-mean-square velocities of 12.0 and 3.53 × 10⁵ m/s. With one relaxation time, the current's spin polarisation is 70%, in favour of the majority spin."]}, "run_times": {"this_property": ["r²SCAN single point with band energies, 5 runs (4 atoms, 3,888 k-points, spin-polarised): from 21 s (bands at 126 k-points) to 31 s (bands at 765 k-points) on 16 vCPUs (AMD EPYC), summing to 2.1 min.", "BoltzTraP2, band interpolation and Boltzmann transport, 3 runs (4 atoms, 9 bands): from 20 s (126 irreducible k-points) to 21 s (765 irreducible k-points) on 4 vCPUs (Intel Xeon), summing to 62 s.", "Together these used 37 vCPU-minutes."]}}